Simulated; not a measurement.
{"formula": "CsMnThS3", "space_group": "Cmcm", "property": "plasma frequency and Fermi velocity", "method": {"name": "r²SCAN+rVV10", "program": "The DFT code and BoltzTraP2 26.3.1", "known_error": "In our tests on 28 metals, its plasma frequencies missed the measured ones by 13% in the median and were mostly too high, most of all in the magnets Fe and FeSn, at 1.7 and 2.6 times the measured."}, "notes": ["BoltzTraP2 interpolated the bands from 5460 irreducible k-points. The sums over the Fermi surface are at 300 K, without spin–orbit coupling. The plasma frequency is Drude's, unscreened. All electrons are taken to have one mean free path λ, which isn't calculated. Correlations that make electrons heavier are left out.", "These are the figures of the magnetic order that is given, and can change much with that order.", "The remaining notes are on the crystal's structure and ground state.", "Without a U, r²SCAN+rVV10 can turn an insulating sulfide or selenide with moments into a metal, as r²SCAN did GaV₄S₈ in our tests, though most such metals had no gap in HSE06 either.", "r²SCAN+rVV10 can give a metal moments that are too large, or that the real one lacks, and can choose the wrong order."], "caution": "Some of these results are doubtful; see the notes after them.", "values": {"plasma_frequency_eV": 1.28, "rms_fermi_velocity_1e5_m_per_s": 2.96, "resistivity_times_mean_free_path_1e-16_ohm_m2": 98.8, "lowest_plasma_frequency_eV": 0.25, "highest_plasma_frequency_eV": 1.98, "resistivity_times_mean_free_path_along_best_axis_1e-16_ohm_m2": 46.7, "resistivity_times_mean_free_path_along_worst_axis_1e-16_ohm_m2": null, "spin_polarisation_of_current_percent": -100}, "structure": {"cell": {"a": 4.144, "b": 15.117, "c": 10.743}, "sites": [["Cs", "4c", 0, 0.2636, 0.25], ["Mn", "4c", 0, 0.5353, 0.25], ["Th", "4a", 0, 0, 0], ["S", "4c", 0, 0.9504, 0.25], ["S", "8f", 0, 0.3813, 0.562]], "relaxed_in": "r²SCAN+rVV10", "starting_structure": "a calculated one from the Open Quantum Materials Database"}, "ground_state": {"method": "r²SCAN+rVV10", "program": "dft", "energy_above_hull_meV_per_atom": 48, "magnetic_order": "ferromagnetic", "kind_of_order_is_decided_in_this_method": false}, "notes_on_the_results": {"notes": ["The plasma frequency is 1.98 eV along c, 0.95 along a and 0.25 along b, with a root mean square of 1.28.", "The resistivity times λ is 46.7 × 10⁻¹⁶ Ω m² along c, 120 along a and 1600 along b, with a harmonic mean of 98.8. A product of over 999 isn't given as a value, since it is only rough, and the k-mesh's noise can make it far too low.", "The mean plasma frequency is 0.00 eV for the majority spin and 1.28 eV for the minority spin, which add in squares. In these sums the two spins have 0.00 and 0.20 states per eV and atom. With one relaxation time, the current's spin polarisation is 100%, in favour of the minority spin.", "In this method it has few carriers, whose number rests on a slight overlap of the bands, so these figures are only rough.", "The remaining notes are on the crystal's structure and ground state.", "The magnetic order is undecided, since the lowest states are too close to rank with confidence."]}, "run_times": {"this_property": ["r²SCAN+rVV10 single point with band energies, 22 runs (12 atoms, 288 k-points, spin-polarised): from 28 s (bands at 134 k-points) to 2.5 min (bands at 607 k-points) on 16 vCPUs, summing to 26 min.", "BoltzTraP2, band interpolation and Boltzmann transport, 5 runs (12 atoms): from 3 s (5 bands, 64 irreducible k-points) to 22 s (7 bands, 1,985 irreducible k-points) on 4 vCPUs (AMD EPYC), summing to 36 s.", "BoltzTraP2, band interpolation and Boltzmann transport (12 atoms, 7 bands, 5,460 irreducible k-points): 88 s on 32 vCPUs (AMD EPYC).", "Together these used 7.8 vCPU-hours."]}}